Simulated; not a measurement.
{"formula": "C8H20N6S2", "space_group": "Cc", "property": "orbital make-up of the electronic states", "method": {"name": "r²SCAN+rVV10, with Löwdin's projections of the states", "program": "our DFT code", "known_error": "In our tests on 61 crystals, our DFT code and VASP agreed within 0.05 eV on a centre and 1 point on a share nine times in ten, but another choice of orbitals often changes a share by 10 to 60% of itself, and typically moves a centre by 0.1 eV, or by 0.3 for an early metal's d and 0.7 for a metal's p."}, "notes": ["Our DFT code projects the states on free atoms' orbitals, made orthogonal by Löwdin's method, and our own script averages over energy, so counts and shares are approximate.", "A shell's centre is the mean energy of the middle 80% of its filled states, over all its element's atoms, and its marks are the means around their 10% and 90% points. Its count includes its share of the bonds, so a formally empty shell has one too.", "Energies are from the valence-band top, and states are counted down to −12 eV. A shell may have gaps between its marks, so its centre is a mean and needn't be a level. Weight in a distant band can pull a mark far out, and the centre too.", "The shares of the highest filled and the lowest empty state are means over any states that are degenerate with them. Those within 0.3 eV can differ, since a flatter band nearby can outweigh that state.", "The rest of the states lies in shells that aren't named, such as most elements' outer s, or in no orbital, as between the atoms.", "The remaining notes are on the crystal's structure and ground state.", "In a crystal of molecules, the gap in r²SCAN+rVV10 was typically 35 to 45% narrower than by G₀W₀ in our tests."], "caution": "Some of these results are doubtful; see the notes after them.", "values": {"filled_shells": {"C 2p": {"electrons_per_atom": 2.7, "centre_eV": -5.82, "lower_mark_eV": -9.6, "upper_mark_eV": -3.1}, "H 1s": {"electrons_per_atom": 0.6, "centre_eV": -6.7, "lower_mark_eV": -11.1, "upper_mark_eV": -3.1}, "N 2p": {"electrons_per_atom": 3.9, "centre_eV": -5.73, "lower_mark_eV": -10.3, "upper_mark_eV": -1.3}, "S 3p": {"electrons_per_atom": 4.5, "centre_eV": -1.64, "lower_mark_eV": -5.0, "upper_mark_eV": -0.5}}, "shares_within_0.3_eV_of_the_valence_band_top_percent": {"N 2p": 52, "C 2p": 26, "H 1s": 9, "S 3p": 3, "the rest": 10}, "shares_within_0.3_eV_of_the_conduction_band_bottom_percent": {"C 2p": 42, "N 2p": 26, "S 3p": 8, "H 1s": 7, "the rest": 17}, "shares_of_the_highest_filled_state_percent": {"N 2p": 51, "C 2p": 27, "H 1s": 8, "S 3p": 4, "the rest": 10}, "shares_of_the_lowest_empty_state_percent": {"C 2p": 40, "N 2p": 25, "H 1s": 8, "S 3p": 7, "the rest": 20}}, "structure": {"cell": {"a": 9.51, "b": 7.639, "c": 17.865, "beta": 95.4}, "sites": [["C", "4a", 0, 0.0296, 0], ["C", "4a", 0.0341, 0.1024, 0.1543], ["C", "4a", 0.1292, 0.1895, 0.099], ["C", "4a", 0.134, 0.1723, 0.6234], ["C", "4a", 0.2143, 0.0882, 0.561], ["C", "4a", 0.2901, 0.3335, 0.2937], ["C", "4a", 0.3761, 0.1588, 0.8799], ["C", "4a", 0.4187, 0.4248, 0.0565], ["H", "4a", 0.0101, 0.0455, 0.4486], ["H", "4a", 0.0867, 0.0989, 0.2115], ["H", "4a", 0.0854, 0.3145, 0.0782], ["H", "4a", 0.1093, 0.3095, 0.6109], ["H", "4a", 0.1962, 0.1665, 0.678], ["H", "4a", 0.1791, 0.3363, 0.3854], ["H", "4a", 0.2348, 0.2145, 0.1262], ["H", "4a", 0.1964, 0.3048, 0.8726], ["H", "4a", 0.2168, 0.1764, 0.513], ["H", "4a", 0.2251, 0.1746, 0.955], ["H", "4a", 0.3235, 0.0559, 0.581], ["H", "4a", 0.3223, 0.1879, 0.3899], ["H", "4a", 0.3155, 0.5171, 0.5631], ["H", "4a", 0.3469, 0.2971, 0.7816], ["H", "4a", 0.4028, 0.2894, 0.0381], ["H", "4a", 0.4297, 0.3162, 0.2133], ["H", "4a", 0.434, 0.328, 0.656], ["H", "4a", 0.4635, 0.176, 0.2923], ["H", "4a", 0.4471, 0.3472, 0.4842], ["H", "4a", 0.4949, 0.1553, 0.7907], ["N", "4a", 0.1427, 0.0737, 0.0342], ["N", "4a", 0.2577, 0.2755, 0.3603], ["N", "4a", 0.2581, 0.2199, 0.9047], ["N", "4a", 0.4017, 0.267, 0.264], ["N", "4a", 0.4091, 0.2085, 0.8122], ["N", "4a", 0.5007, 0.4215, 0.1306], ["S", "4a", 0.1874, 0.4882, 0.245], ["S", "4a", 0.4859, 0.0207, 0.9345]], "relaxed_in": "r²SCAN+rVV10", "starting_structure": "a measured one from the Crystallography Open Database"}, "ground_state": {"method": "r²SCAN+rVV10", "program": "our DFT code", "energy_above_hull_meV_per_atom": 122, "magnetic_order": "none"}, "notes_on_the_results": {"notes": ["What a shell has below the lowest energy that is counted, as in the 2s bands of N, O and F, is left out, so its count can be short. That limit may run through a band here, so the marks and centres of H 1s and N 2p may depend on it.", "The remaining notes are on the crystal's structure and ground state.", "Its volume ends 7% smaller than in the measured structure from which it began. The calculation leaves out thermal and zero-point expansion."]}, "run_times": {"this_property": ["Our DFT code, r²SCAN+rVV10 single point with density of states (72 atoms, 75 k-points, 400-point k-mesh for the density of states): 8.5 min on 16 vCPUs (Intel Xeon)."]}}